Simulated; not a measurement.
{"formula": "Pb5(PO4)3F", "space_group": "P6_3/m", "property": "orbital make-up of the electronic states", "method": {"name": "r²SCAN, with Löwdin's projections of the states", "program": "our DFT code", "known_error": "In our tests on 61 crystals, our DFT code and VASP agreed within 0.05 eV on a centre and 1 point on a share nine times in ten, but another choice of orbitals often changes a share by 10 to 60% of itself, and typically moves a centre by 0.1 eV, or by 0.3 for an early metal's d and 0.7 for a metal's p."}, "notes": ["Our DFT code projects the states on free atoms' orbitals, made orthogonal by Löwdin's method, and our own script averages over energy, so counts and shares are approximate.", "A shell's centre is the mean energy of the middle 80% of its filled states, over all its element's atoms, and its marks are the means around their 10% and 90% points. Its count includes its share of the bonds, so a formally empty shell has one too.", "What a shell has below the lowest energy that is counted, as in the 2s bands of N, O and F, is left out, so its count can be short.", "Energies are from the valence-band top, and states are counted down to −12 eV, or −17 for Pb 6s. A shell may have gaps between its marks, so its centre is a mean and needn't be a level. Weight in a distant band can pull a mark far out, and the centre too.", "The shares of the highest filled and the lowest empty state are means over any states that are degenerate with them. Those within 0.3 eV can differ, since a flatter band nearby can outweigh that state.", "The rest of the states lies in shells that aren't named, such as most elements' outer s, or in no orbital, as between the atoms.", "These states are calculated without spin–orbit coupling, which would split Pb 6p.", "The remaining notes are on the crystal's structure and ground state.", "The gap in r²SCAN is typically 20 to 30% too narrow, by our tests.", "With spin–orbit coupling a gap in r²SCAN is usually too narrow, so it needn't be nearer the real one than the gap without."], "caution": "The crystal's structure or ground state is in some doubt; see the notes after the results.", "structure": {"cell": {"a": 9.896, "c": 7.41}, "sites": [["Pb", "4f", "1/3", "2/3", 0.0033], ["Pb", "6h", 0.2491, 0.0008, 0.25], ["P", "6h", 0.403, 0.3706, 0.25], ["O", "6h", 0.1444, 0.6603, 0.25], ["O", "6h", 0.5362, 0.121, 0.25], ["O", "12i", 0.0858, 0.3486, 0.5822], ["F", "2a", 0, 0, 0.25]], "relaxed_in": "r²SCAN", "starting_structure": "a calculated one from the Materials Project"}, "values": {"filled_shells": {"Pb 6s": {"electrons_per_atom": 1.9, "centre_eV": -4.95, "lower_mark_eV": -7.7, "upper_mark_eV": -0.6}, "Pb 6p": {"electrons_per_atom": 0.8, "centre_eV": -3.61, "lower_mark_eV": -6.5, "upper_mark_eV": -1.4}, "P 3p": {"electrons_per_atom": 1.0, "centre_eV": -5.04, "lower_mark_eV": -6.2, "upper_mark_eV": -3.2}, "O 2p": {"electrons_per_atom": 5.0, "centre_eV": -2.84, "lower_mark_eV": -6.3, "upper_mark_eV": -0.7}, "F 2p": {"electrons_per_atom": 5.6, "centre_eV": -2.96, "lower_mark_eV": -4.7, "upper_mark_eV": -1.5}}, "shares_within_0.3_eV_of_the_valence_band_top_percent": {"O 2p": 73, "Pb 6s": 19, "F 2p": 3, "Pb 6p": 2, "the rest": 2}, "shares_within_0.3_eV_of_the_conduction_band_bottom_percent": {"Pb 6p": 76, "O 2p": 5, "P 3p": 2, "Pb 6s": 1, "F 2p": 1, "the rest": 15}, "shares_of_the_highest_filled_state_percent": {"O 2p": 78, "Pb 6s": 19, "Pb 6p": 2, "the rest": 2}, "shares_of_the_lowest_empty_state_percent": {"Pb 6p": 77, "O 2p": 4, "P 3p": 2, "Pb 6s": 1, "the rest": 16}}, "ground_state": {"method": "r²SCAN", "program": "our DFT code", "energy_above_hull_meV_per_atom": 0, "magnetic_order": "none"}, "notes_on_the_results": {"notes": ["The remaining notes are on the crystal's structure and ground state.", "The ground state's band edges weren't searched for again with spin–orbit coupling, so its gap with that may be too wide."]}, "run_times": {"this_property": ["Our DFT code, r²SCAN single point with density of states (42 atoms, 36 k-points, 392-point k-mesh for the density of states): 66 s on 16 vCPUs (Intel Xeon)."]}}